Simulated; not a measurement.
{"formula": "Ba7BiSe5", "space_group": "Cmcm", "property": "Bader charges", "method": {"name": "r²SCAN+rVV10, with Bader's analysis of the density", "program": "our DFT code", "known_error": "In our tests on over 100 crystals, our DFT code's and VASP's mean charges of an element differed by 0.01 e in the median, and by about 0.3 e at most, in perchlorates, where our DFT code's match a calculation with all the electrons."}, "notes": ["Sites are numbered by element in the order of the structure's list, and are given only where an element's atoms differ by 0.05 e or more.", "A Bader charge is not an oxidation state: in a salt it's usually smaller, and in an alloy it also counts how the atoms share the space.", "Our own script averages the atoms' charges, and gives any maximum of the density on a bond between two like atoms of a non-metal or metalloid to those atoms.", "Electrons between the atoms, as in an electride, count as an atom's unless the density has a maximum there.", "The values leave out spin–orbit coupling.", "The remaining notes are on the crystal's structure and ground state.", "r²SCAN+rVV10 can give a metal moments that are too large, or that the real one lacks, and can choose the wrong order."], "caution": "The crystal's structure or ground state is in some doubt; see the notes after the results.", "values": {"mean_charges_e": {"Ba": 1.33, "Bi": -1.87, "Se": -1.46}, "charges_of_unlike_sites_e": {"Ba1": 1.15, "Ba2": 1.42, "Ba3": 1.24, "Ba4": 1.43}, "mean_basin_volumes_Å3": {"Ba": 31.1, "Bi": 64.6, "Se": 43.6}, "electrons_outside_the_atoms_per_formula_unit": 0.18}, "structure": {"cell": {"a": 4.756, "b": 15.354, "c": 27.668}, "sites": [["Ba", "4c", 0, 0.4654, 0.25], ["Ba", "8f", 0, 0.0911, 0.6088], ["Ba", "8f", 0, 0.1798, 0.177], ["Ba", "8f", 0, 0.3641, 0.5349], ["Bi", "4c", 0, 0.7961, 0.25], ["Se", "4a", 0, 0, 0], ["Se", "8f", 0, 0.2727, 0.0724], ["Se", "8f", 0, 0.4565, 0.6406]], "relaxed_in": "r²SCAN+rVV10", "starting_structure": "a calculated one from the Alexandria database"}, "ground_state": {"method": "r²SCAN+rVV10", "program": "our DFT code", "energy_above_hull_meV_per_atom": 27, "magnetic_order": "ferromagnetic", "kind_of_order_is_decided_in_this_method": false}, "notes_on_the_results": {"notes": ["The density has maxima away from the nuclei, whose 0.18 electrons per formula unit belong to no atom.", "The remaining notes are on the crystal's structure and ground state.", "The magnetic order is undecided, since a rougher run with opposed spins, which are slight within the atomic spheres, ended near or below parallel spins and wasn't followed up.", "The ground state's bands, in r²SCAN+rVV10, touch or overlap only slightly, and that functional can close a real gap.", "Spin–orbit coupling takes the ground state's density of states at the Fermi level from 0.13 to 0.09 per eV per atom."]}, "run_times": {"this_property": ["Our DFT code, r²SCAN+rVV10 single point with Bader charges (26 atoms, 96 k-points, spin-polarised): 4.2 min on 16 vCPUs (AMD EPYC)."]}}